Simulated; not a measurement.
{"material": "ScSi on InP(110)", "family": "semiconductors under one contact", "design": {"semiconductor": "InP", "face": "(110)", "contact": "ScSi"}, "name": "ScSi on InP(110)", "semiconductor": "InP", "semiconductor_face": "(110)", "contact": "ScSi", "contact_structure": "CrB type", "contact_space_group": "Cmcm", "spin": "none, so any magnetic order is left out", "terminating_element": null, "segregated_element": null, "method": "Periodic cells of alternating semiconductor and contact, each with two interfaces and its own orientation of the contact, which takes the strain. The learned potential PET-MAD chose each cell's endings and arrangement. Our DFT code then relaxed all but the semiconductor's middle in r²SCAN (PAW, 480 eV). A barrier joins r²SCAN's Fermi level to the bulk's HSE06 band edges through the electrostatic potential in that middle, with spin–orbit coupling in the valence edge. It and the interface energy are means of the cell's two interfaces. The interface energy is against the bulk semiconductor and the strained contact, whose strain energy is the learned potential's, at the chemical potentials given, which are in the middle of any range that is left free, and against the pure element for any added atoms. That with no reservoir has each cell at the potentials that favour it least, of those that the two crystals allow. A relaxation has settled once its forces are under 0.12 eV/Å and the next step promises under 0.03 eV, or once they are under 0.35 eV/Å and two steps have gained under 0.03 eV.", "check_against_measurements": {"summary": "The calculated electron barriers were compared with 84 published values, for cleanly laid metals and a few silicides on 16 semiconductors, and their difference between two semiconductors under one contact was 0.42 eV off (root mean square), or 0.38 eV without two partly finished cases. Diamond, SiC, GaN and ZnO were then set aside, as their barriers had been 0.6 to 1.2 eV off in separate checks of changing the contact, and on the other eleven it was 0.30 eV off, against 0.58 eV for predicting none, with barriers that were 0.16 eV too low on average, and nearly 0.4 eV on ZnS, ZnTe and CdTe. The difference between two contacts on one III–V crystal was worse than predicting none, and so was that between two nitrides or other such compounds on Si or Ge. On Ge, counting a later comparison, six of the seven contacts that were calculated under 0.35 eV measure 0.49 to 0.60. The ordered alloys, InAs, GaSb, AlSb, AlP, BP, BAs, BeTe, CdSe, the polar faces of CdS, compound contacts on any of these but Si and Ge, hole barriers, interface energies and the effect of changing the face are unchecked.", "properties": {"electron barrier": {"bar": "missed, with an error in a change of 0.42 eV, against a bar of 0.40 and 1.50 for predicting no change, once two partly finished cases are counted", "least_change_taken_as_resolved": "0.45 eV"}}, "failed": {"a barrier's change between two contacts on one III–V crystal": "an error in a change of 0.22 eV, against a bar of 0.40 and 0.17 for predicting no change", "a barrier's change between two nitrides or other such compounds on Si or Ge": "an error in a change of 0.36 eV, against a bar of 0.40 and 0.26 for predicting no change"}}, "notes": ["every interface is clean and at 0 K; the search lets the outer 3 to 4 Å of each crystal mix, which for a reactive metal can take up most or all of the contact, as that may be only 11 Å thick", "the search is short and can miss the lowest arrangement, and the barriers have no image lowering or band bending", "the k-mesh is shifted to leave out the zone's centre, so states at a band's very edge aren't sampled; a negative barrier means that the Fermi level lies in the band, and its size is rough", "VASP supplied the band edges' small steps from the k-mesh to the true extrema, and the spin–orbit shift"], "caution": "Some of these results are doubtful; see the notes after them.", "electron_barrier_eV": 0.29, "hole_barrier_eV": 1.04, "hse06_band_gap_eV": 1.34, "interface_energy_J_per_m2": -0.08, "interface_energy_with_no_reservoir_J_per_m2": 1.0, "values_are": "means over the cells", "cells_without_a_result": 0, "barrier_standard_error_eV": 0.08, "barrier_standard_error_is": "from the 0.14 eV by which such a contact's cells usually scatter", "chemical_potentials_against_the_elements_eV": {"In": -0.38, "P": -0.38, "Sc": -0.89, "Si": -0.89}, "cells": [{"contact_face": "(110)", "contact_strains_percent": [-1.3, -4.1], "area_angstrom2": 73.9, "formula": "In39P43Sc34Si24", "electron_barrier_eV": 0.4, "hole_barrier_eV": 0.94, "interface_energy_J_per_m2": -0.02, "rough_electron_barriers_at_the_semiconductors_upper_and_lower_faces_from_the_field_in_its_middle_eV": [0.24, 0.56], "k_mesh": [4, 4, 1], "largest_force_eV_per_angstrom": 0.063, "relaxation_settled": true, "thickest_mixed_layer_angstrom": 2.6, "contact_atoms": 58, "contact_atoms_over_3.6_angstrom_from_the_semiconductors": 35, "structure_from_the_learned_potential": {"lattice_angstrom": [[4.174, 5.904, 0.0], [-8.349, 5.904, 0.0], [0.344, -0.095, 42.472]], "species": ["Si", "Si", "Si", "Si", "Si", "Si", "Si", "Si", "Sc", "Sc", "Sc", "Sc", "Sc", "Sc", "Sc", "Sc", "P", "P", "P", "P", "In", "In", "Sc", "In", "In", "P", "P", "In", "P", "In", "P", "In", "In", "P", "In", "P", "In", "P", "P", "In", "In", "P", "In", "In", "In", "P", "P", "P", "In", "In", "In", "P", "P", "P", "In", "In", "In", "P", "P", "P", "In", "In", "In", "P", "P", "P", "In", "In", "In", "P", "P", "P", "In", "In", "In", "P", "P", "P", "P", "P", "P", "In", "In", "In", "In", "In", "In", "P", "P", "P", "P", "P", "In", "Sc", "Sc", "Sc", "In", "Sc", "P", "P", "P", "P", "In", "Sc", "Sc", "Sc", "Sc", "Sc", "Si", "Si", "Si", "Si", "Si", "Si", "Si", "Si", "Sc", "Sc", "Sc", "Sc", "Sc", "Sc", "Sc", "Sc", "Si", "Si", "Si", "Si", "Si", "Si", "Si", "Si", "Sc", "Sc", "Sc", "Sc", "Sc", "Sc", "Sc", "Sc"], "cartesian_positions_angstrom": [[-7.874, 5.792, -18.4], [-3.676, 2.824, -18.364], [-1.579, 5.823, -18.36], [-5.764, 8.771, -18.358], [-5.678, 6.456, -17.797], [-3.549, 9.412, -17.738], [-1.475, 3.533, -17.706], [0.607, 6.45, -17.638], [-3.678, 5.028, -16.816], [0.524, 2.091, -16.78], [-1.561, 8.009, -16.709], [2.631, 5.041, -16.702], [-4.739, 7.948, -15.726], [-6.797, 5.107, -15.653], [-2.534, 2.152, -15.582], [-0.575, 5.022, -15.498], [-2.647, 6.473, -14.884], [-0.488, 0.667, -14.869], [-4.628, 3.555, -14.77], [-4.646, 5.741, -14.201], [2.89, 4.283, -13.622], [-2.734, 8.813, -13.374], [0.252, 2.426, -13.146], [-2.349, 4.043, -13.045], [0.184, 5.842, -11.957], [-1.923, 1.669, -11.63], [-6.305, 7.283, -11.57], [-4.038, 5.873, -11.428], [-1.953, 7.429, -11.42], [-4.225, 11.579, -11.377], [0.046, 4.543, -9.573], [1.99, 2.872, -9.457], [-2.028, 3.01, -9.432], [-4.162, 4.44, -9.321], [-2.056, 8.86, -9.324], [-4.222, 10.213, -9.276], [0.039, 5.882, -7.359], [-2.075, 1.51, -7.339], [-6.289, 7.38, -7.311], [4.152, 5.91, -7.28], [-4.183, 5.936, -7.271], [-2.06, 7.352, -7.275], [-2.087, 8.855, -5.218], [-6.262, 8.855, -5.218], [-2.087, 2.952, -5.218], [-4.174, 4.428, -5.218], [-4.174, 10.331, -5.218], [0.0, 4.428, -5.218], [-4.174, 5.904, -3.131], [-4.174, 11.807, -3.131], [0.0, 5.904, -3.131], [-2.087, 7.38, -3.131], [-6.262, 7.38, -3.131], [2.087, 7.38, -3.131], [-2.087, 8.855, -1.044], [-6.262, 8.855, -1.044], [-2.087, 2.952, -1.044], [-4.174, 4.428, -1.044], [-4.174, 10.331, -1.044], [0.0, 4.428, -1.044], [-4.174, 5.904, 1.044], [-8.349, 5.904, 1.044], [0.0, 5.904, 1.044], [-2.087, 7.38, 1.044], [-6.262, 7.38, 1.044], [2.087, 7.38, 1.044], [-2.087, 8.855, 3.131], [-6.262, 8.855, 3.131], [-2.087, 2.952, 3.131], [-4.174, 4.428, 3.131], [-4.174, 10.331, 3.131], [0.0, 4.428, 3.131], [-4.174, 5.904, 5.218], [-8.349, 5.904, 5.218], [0.0, 5.904, 5.218], [-2.087, 7.38, 5.218], [-6.262, 7.38, 5.218], [2.087, 7.38, 5.218], [-4.16, 10.226, 7.196], [-4.184, 4.4, 7.297], [-0.011, 4.445, 7.304], [2.048, 2.943, 7.316], [-2.084, 2.943, 7.331], [-2.056, 8.772, 7.39], [4.124, 5.913, 9.12], [-4.19, 6.01, 9.232], [0.046, 5.836, 9.439], [-6.346, 7.454, 9.476], [-2.111, 1.58, 9.495], [-2.052, 7.439, 9.648], [-4.543, 10.276, 11.133], [-4.273, 4.919, 11.599], [0.807, 3.979, 11.611], [-2.891, 2.706, 11.825], [-5.19, 7.727, 11.884], [-1.895, 6.216, 12.018], [-0.374, 0.809, 12.214], [-2.44, 10.099, 12.563], [0.233, 6.917, 13.418], [-3.187, 7.894, 13.554], [-1.852, 4.066, 13.698], [-6.461, 6.542, 13.858], [2.275, 5.298, 14.351], [-4.047, 5.534, 14.404], [0.215, 2.556, 14.464], [-3.086, 2.511, 15.409], [-5.069, 8.432, 15.418], [-0.915, 5.62, 15.46], [-5.226, 4.062, 16.463], [-1.025, 1.128, 16.562], [-3.093, 6.999, 16.628], [1.052, 4.083, 16.64], [1.171, 1.769, 17.111], [-5.035, 10.627, 17.143], [-3.027, 4.706, 17.17], [-0.897, 7.71, 17.178], [-1.006, 3.313, 18.284], [-5.173, 6.248, 18.245], [1.111, 6.28, 18.278], [-3.073, 9.219, 18.265], [-0.03, 0.421, 19.261], [-4.205, 3.36, 19.276], [2.06, 3.374, 19.265], [-2.108, 6.31, 19.272], [-6.376, 4.904, 20.348], [-2.196, 1.956, 20.37], [-4.287, 7.849, 20.342], [-0.106, 4.905, 20.364], [-4.151, 5.544, 20.933], [0.022, 2.601, 20.951], [-2.068, 8.494, 20.936], [2.112, 5.551, 20.954], [-2.149, 4.138, 22.05], [-6.327, 7.09, 22.027], [-0.059, 7.079, 22.038], [-4.241, 10.025, 22.023], [-1.181, 1.226, 23.058], [-5.344, 4.161, 23.022], [0.921, 4.19, 23.06], [-3.256, 7.134, 23.032]]}, "structure_relaxed_in_r2scan": {"lattice_angstrom": [[4.174, 5.904, 0.0], [-8.349, 5.904, 0.0], [0.361, -0.103, 42.504]], "species": ["Si", "Si", "Si", "Si", "Si", "Si", "Si", "Si", "Sc", "Sc", "Sc", "Sc", "Sc", "Sc", "Sc", "Sc", "P", "P", "P", "P", "In", "In", "Sc", "In", "In", "P", "P", "In", "P", "In", "P", "In", "In", "P", "In", "P", "In", "P", "P", "In", "In", "P", "In", "In", "In", "P", "P", "P", "In", "In", "In", "P", "P", "P", "In", "In", "In", "P", "P", "P", "In", "In", "In", "P", "P", "P", "In", "In", "In", "P", "P", "P", "In", "In", "In", "P", "P", "P", "P", "P", "P", "In", "In", "In", "In", "In", "In", "P", "P", "P", "P", "P", "In", "Sc", "Sc", "Sc", "In", "Sc", "P", "P", "P", "P", "In", "Sc", "Sc", "Sc", "Sc", "Sc", "Si", "Si", "Si", "Si", "Si", "Si", "Si", "Si", "Sc", "Sc", "Sc", "Sc", "Sc", "Sc", "Sc", "Sc", "Si", "Si", "Si", "Si", "Si", "Si", "Si", "Si", "Sc", "Sc", "Sc", "Sc", "Sc", "Sc", "Sc", "Sc"], "cartesian_positions_angstrom": [[-7.874, 5.795, -18.408], [-3.672, 2.827, -18.391], [-1.582, 5.814, -18.378], [-5.772, 8.769, -18.368], [-5.664, 6.444, -17.803], [-3.537, 9.393, -17.749], [-1.474, 3.524, -17.717], [0.616, 6.438, -17.643], [-3.658, 5.012, -16.769], [0.524, 2.072, -16.757], [-1.544, 7.997, -16.721], [2.66, 5.045, -16.709], [-4.727, 7.925, -15.748], [-6.787, 5.092, -15.678], [-2.532, 2.137, -15.61], [-0.569, 5.017, -15.495], [-2.613, 6.471, -14.861], [-0.492, 0.64, -14.84], [-4.612, 3.521, -14.765], [-4.694, 5.751, -14.209], [2.88, 4.223, -13.613], [-2.72, 8.808, -13.387], [0.243, 2.427, -13.126], [-2.369, 4.048, -13.069], [0.175, 5.819, -11.964], [-1.94, 1.685, -11.643], [-6.332, 7.285, -11.547], [-4.076, 5.916, -11.438], [-1.964, 7.428, -11.422], [-4.286, 11.574, -11.389], [0.051, 4.545, -9.556], [1.994, 2.876, -9.437], [-2.025, 3.019, -9.438], [-4.164, 4.446, -9.342], [-2.06, 8.862, -9.329], [-4.22, 10.219, -9.264], [0.04, 5.882, -7.365], [-2.076, 1.518, -7.34], [-6.284, 7.373, -7.298], [4.153, 5.913, -7.282], [-4.175, 5.932, -7.283], [-2.057, 7.358, -7.274], [-2.087, 8.855, -5.218], [-6.262, 8.855, -5.218], [-2.087, 2.952, -5.218], [-4.174, 4.428, -5.218], [-4.174, 10.331, -5.218], [0.0, 4.428, -5.218], [-4.174, 5.904, -3.131], [-4.174, 11.807, -3.131], [0.0, 5.904, -3.131], [-2.087, 7.38, -3.131], [-6.262, 7.38, -3.131], [2.087, 7.38, -3.131], [-2.087, 8.855, -1.044], [-6.262, 8.855, -1.044], [-2.087, 2.952, -1.044], [-4.174, 4.428, -1.044], [-4.174, 10.331, -1.044], [0.0, 4.428, -1.044], [-4.174, 5.904, 1.044], [-8.349, 5.904, 1.044], [0.0, 5.904, 1.044], [-2.087, 7.38, 1.044], [-6.262, 7.38, 1.044], [2.087, 7.38, 1.044], [-2.087, 8.855, 3.131], [-6.262, 8.855, 3.131], [-2.087, 2.952, 3.131], [-4.174, 4.428, 3.131], [-4.174, 10.331, 3.131], [0.0, 4.428, 3.131], [-4.174, 5.904, 5.218], [-8.349, 5.904, 5.218], [0.0, 5.904, 5.218], [-2.087, 7.38, 5.218], [-6.262, 7.38, 5.218], [2.087, 7.38, 5.218], [-4.162, 10.237, 7.199], [-4.181, 4.402, 7.294], [-0.01, 4.44, 7.294], [2.051, 2.942, 7.318], [-2.082, 2.939, 7.339], [-2.057, 8.774, 7.393], [4.132, 5.907, 9.143], [-4.186, 5.999, 9.242], [0.045, 5.812, 9.455], [-6.337, 7.452, 9.463], [-2.105, 1.565, 9.492], [-2.041, 7.439, 9.626], [-4.558, 10.297, 11.17], [-4.302, 4.939, 11.626], [0.833, 4.019, 11.64], [-2.894, 2.712, 11.815], [-5.204, 7.734, 11.878], [-1.94, 6.25, 12.02], [-0.397, 0.825, 12.252], [-2.454, 10.136, 12.642], [0.244, 6.882, 13.389], [-3.189, 7.894, 13.548], [-1.836, 4.082, 13.655], [-6.451, 6.587, 13.847], [2.295, 5.282, 14.376], [-4.024, 5.531, 14.409], [0.205, 2.563, 14.489], [-3.088, 2.498, 15.397], [-5.082, 8.438, 15.403], [-0.9, 5.609, 15.459], [-5.259, 4.078, 16.435], [-1.037, 1.136, 16.559], [-3.105, 7.012, 16.599], [1.058, 4.074, 16.636], [1.176, 1.754, 17.109], [-5.017, 10.626, 17.146], [-3.024, 4.705, 17.138], [-0.897, 7.72, 17.156], [-1.01, 3.32, 18.262], [-5.166, 6.243, 18.238], [1.103, 6.285, 18.268], [-3.066, 9.214, 18.28], [-0.04, 0.424, 19.275], [-4.202, 3.366, 19.271], [2.063, 3.367, 19.264], [-2.111, 6.308, 19.261], [-6.37, 4.903, 20.34], [-2.196, 1.958, 20.364], [-4.287, 7.843, 20.332], [-0.108, 4.898, 20.35], [-4.141, 5.537, 20.949], [0.038, 2.59, 20.969], [-2.058, 8.488, 20.956], [2.121, 5.537, 20.967], [-2.129, 4.13, 22.048], [-6.306, 7.078, 22.045], [-0.051, 7.068, 22.036], [-4.228, 10.014, 22.039], [-1.168, 1.215, 23.068], [-5.33, 4.161, 23.037], [0.928, 4.179, 23.067], [-3.246, 7.12, 23.046]]}}, {"contact_face": "(010)", "contact_strains_percent": [3.3, -6.7], "area_angstrom2": 98.6, "formula": "In55P56Sc45Si28", "electron_barrier_eV": 0.19, "hole_barrier_eV": 1.15, "interface_energy_J_per_m2": -0.46, "rough_electron_barriers_at_the_semiconductors_upper_and_lower_faces_from_the_field_in_its_middle_eV": [0.09, 0.29], "k_mesh": [4, 2, 1], "largest_force_eV_per_angstrom": 0.075, "relaxation_settled": true, "thickest_mixed_layer_angstrom": 5.2, "contact_atoms": 73, "contact_atoms_over_3.6_angstrom_from_the_semiconductors": 36, "structure_from_the_learned_potential": {"lattice_angstrom": [[8.349, 0.0, 0.0], [0.0, 11.807, 0.0], [1.045, 0.739, 41.834]], "species": ["Si", "Si", "Si", "Si", "Si", "Si", "Si", "Sc", "Sc", "Sc", "Sc", "Sc", "Sc", "Sc", "In", "Sc", "Sc", "Sc", "P", "Sc", "Sc", "P", "P", "P", "P", "In", "P", "In", "Sc", "In", "Sc", "Sc", "P", "In", "In", "P", "In", "P", "P", "In", "In", "P", "In", "P", "In", "In", "In", "P", "P", "In", "P", "P", "In", "In", "In", "In", "In", "P", "P", "P", "P", "In", "In", "In", "In", "P", "P", "P", "P", "In", "In", "In", "In", "P", "P", "P", "P", "In", "In", "In", "In", "P", "P", "P", "P", "In", "In", "In", "In", "P", "P", "P", "P", "In", "In", "In", "In", "P", "P", "P", "P", "In", "P", "P", "In", "In", "P", "In", "P", "P", "In", "In", "P", "In", "P", "In", "P", "Sc", "In", "In", "P", "P", "In", "In", "Sc", "Sc", "P", "P", "In", "Sc", "In", "P", "Sc", "P", "P", "Sc", "Sc", "Sc", "P", "In", "Sc", "In", "Sc", "Sc", "Sc", "Sc", "Sc", "Sc", "Sc", "Si", "Si", "Si", "Si", "Si", "Si", "Si", "Si", "Si", "Si", "Si", "Si", "Si", "Si", "Sc", "Sc", "Sc", "Sc", "Sc", "Sc", "Sc", "Sc", "Sc", "Sc", "Sc", "Sc", "Sc", "Sc", "Si", "Si", "Si", "Si", "Si", "Si", "Si"], "cartesian_positions_angstrom": [[4.591, 3.507, -17.442], [8.195, 5.187, -17.453], [2.216, 10.257, -17.438], [7.01, 8.59, -17.393], [5.786, 0.15, -17.403], [0.946, 1.826, -17.36], [3.411, 6.866, -17.338], [3.378, 0.977, -16.915], [8.167, 11.099, -16.849], [4.614, 9.396, -16.844], [5.827, 6.074, -16.788], [1.043, 7.756, -16.791], [2.2, 4.312, -16.655], [6.911, 2.688, -16.607], [8.064, 5.776, -14.663], [2.262, 10.294, -14.61], [3.45, 6.877, -14.517], [5.674, 11.851, -14.486], [3.303, 0.968, -14.448], [0.922, 1.721, -14.398], [7.165, 8.762, -14.351], [4.641, 9.29, -14.294], [8.176, 11.134, -14.296], [1.246, 7.947, -14.165], [1.788, 4.311, -14.104], [5.368, 4.641, -14.173], [6.748, 2.477, -13.837], [3.622, 2.908, -12.446], [0.054, 3.866, -12.153], [3.008, 11.722, -11.954], [4.784, 9.444, -11.74], [8.37, 10.842, -11.711], [7.083, 8.42, -11.692], [0.942, 6.922, -11.593], [5.96, 0.89, -11.507], [1.048, 1.577, -11.502], [4.042, 6.232, -11.462], [8.121, 4.547, -9.583], [4.011, 4.473, -9.5], [6.104, 2.907, -9.496], [2.229, 8.702, -9.479], [4.342, 10.279, -9.369], [1.83, 3.013, -9.37], [0.281, 10.403, -9.211], [6.569, 8.96, -9.146], [8.345, 5.867, -7.341], [4.127, 5.852, -7.335], [2.134, 1.522, -7.332], [6.269, 1.525, -7.322], [4.218, 11.816, -7.304], [2.081, 7.347, -7.303], [6.253, 7.304, -7.279], [0.038, 0.09, -7.223], [2.087, 2.952, -5.218], [2.087, 8.855, -5.218], [6.262, 2.952, -5.218], [6.262, 8.855, -5.218], [0.0, 10.331, -5.218], [0.0, 4.428, -5.218], [4.174, 10.331, -5.218], [4.174, 4.428, -5.218], [4.174, 5.904, -3.131], [4.174, 0.0, -3.131], [0.0, 5.904, -3.131], [0.0, 0.0, -3.131], [2.087, 1.476, -3.131], [2.087, 7.38, -3.131], [6.262, 1.476, -3.131], [6.262, 7.38, -3.131], [6.262, 8.855, -1.044], [6.262, 2.952, -1.044], [2.087, 8.855, -1.044], [2.087, 2.952, -1.044], [4.174, 4.428, -1.044], [4.174, 10.331, -1.044], [0.0, 4.428, -1.044], [0.0, 10.331, -1.044], [0.0, 0.0, 1.044], [0.0, 5.904, 1.044], [4.174, 0.0, 1.044], [4.174, 5.904, 1.044], [6.262, 7.38, 1.044], [6.262, 1.476, 1.044], [2.087, 7.38, 1.044], [2.087, 1.476, 1.044], [2.087, 2.952, 3.131], [2.087, 8.855, 3.131], [6.262, 2.952, 3.131], [6.262, 8.855, 3.131], [0.0, 10.331, 3.131], [0.0, 4.428, 3.131], [4.174, 10.331, 3.131], [4.174, 4.428, 3.131], [4.174, 5.904, 5.218], [4.174, 0.0, 5.218], [0.0, 5.904, 5.218], [0.0, 0.0, 5.218], [2.087, 1.476, 5.218], [2.087, 7.38, 5.218], [6.262, 1.476, 5.218], [6.262, 7.38, 5.218], [2.079, 8.947, 7.219], [8.306, 10.342, 7.254], [8.329, 4.417, 7.261], [6.266, 2.95, 7.267], [2.048, 2.941, 7.297], [4.214, 10.318, 7.317], [6.276, 8.777, 7.386], [4.17, 4.438, 7.478], [1.952, 7.472, 9.228], [8.273, 11.785, 9.313], [4.171, 6.28, 9.396], [6.178, 1.509, 9.408], [8.331, 5.766, 9.449], [2.096, 1.434, 9.488], [4.226, 11.535, 9.561], [6.378, 7.507, 9.634], [4.05, 2.962, 10.198], [0.726, 3.747, 11.361], [2.14, 8.759, 11.428], [3.431, 5.036, 11.472], [0.186, 10.468, 11.472], [4.674, 9.944, 12.029], [6.696, 1.953, 12.11], [2.261, 0.269, 12.099], [7.227, 8.271, 12.151], [4.037, 2.11, 12.536], [7.442, 5.666, 12.919], [1.706, 6.3, 13.019], [5.152, 4.477, 13.353], [7.401, 11.516, 13.692], [3.149, 10.926, 14.425], [0.156, 3.861, 14.654], [4.487, 7.219, 14.658], [7.953, 8.999, 14.641], [2.171, 8.534, 14.944], [4.167, 1.558, 14.972], [5.438, 9.722, 15.013], [6.303, 2.856, 15.088], [1.204, 0.96, 15.126], [6.94, 6.738, 15.194], [2.948, 4.897, 15.378], [6.85, 0.97, 16.972], [3.224, 11.003, 17.149], [5.623, 4.236, 17.19], [8.021, 9.284, 17.217], [4.43, 7.555, 17.285], [0.89, 5.943, 17.367], [2.09, 2.666, 17.34], [5.622, 10.147, 17.777], [2.07, 8.474, 17.821], [4.445, 1.7, 17.831], [8.043, 3.472, 17.851], [0.846, 0.048, 17.851], [6.836, 6.761, 17.913], [3.284, 5.118, 18.073], [5.041, 0.014, 19.369], [1.462, 10.15, 19.402], [6.222, 8.493, 19.426], [3.873, 3.355, 19.491], [0.286, 1.742, 19.397], [2.653, 6.848, 19.51], [7.435, 5.088, 19.483], [2.655, 0.85, 20.059], [7.427, 11.01, 20.038], [3.847, 9.336, 20.084], [1.482, 4.248, 20.124], [6.257, 2.538, 20.039], [0.252, 7.643, 20.103], [5.051, 5.946, 20.129], [5.043, 0.034, 22.163], [1.477, 10.153, 22.178], [6.246, 8.469, 22.212], [3.847, 3.408, 22.229], [0.263, 1.714, 22.193], [2.661, 6.77, 22.249], [7.43, 5.099, 22.246], [2.644, 0.883, 22.84], [7.436, 11.0, 22.842], [3.857, 9.29, 22.865], [1.456, 4.214, 22.87], [6.247, 2.57, 22.836], [0.285, 7.647, 22.866], [5.048, 5.954, 22.898]]}, "structure_relaxed_in_r2scan": {"lattice_angstrom": [[8.349, 0.0, 0.0], [0.0, 11.807, 0.0], [1.037, 0.75, 41.823]], "species": ["Si", "Si", "Si", "Si", "Si", "Si", "Si", "Sc", "Sc", "Sc", "Sc", "Sc", "Sc", "Sc", "In", "Sc", "Sc", "Sc", "P", "Sc", "Sc", "P", "P", "P", "P", "In", "P", "In", "Sc", "In", "Sc", "Sc", "P", "In", "In", "P", "In", "P", "P", "In", "In", "P", "In", "P", "In", "In", "In", "P", "P", "In", "P", "P", "In", "In", "In", "In", "In", "P", "P", "P", "P", "In", "In", "In", "In", "P", "P", "P", "P", "In", "In", "In", "In", "P", "P", "P", "P", "In", "In", "In", "In", "P", "P", "P", "P", "In", "In", "In", "In", "P", "P", "P", "P", "In", "In", "In", "In", "P", "P", "P", "P", "In", "P", "P", "In", "In", "P", "In", "P", "P", "In", "In", "P", "In", "P", "In", "P", "Sc", "In", "In", "P", "P", "In", "In", "Sc", "Sc", "P", "P", "In", "Sc", "In", "P", "Sc", "P", "P", "Sc", "Sc", "Sc", "P", "In", "Sc", "In", "Sc", "Sc", "Sc", "Sc", "Sc", "Sc", "Sc", "Si", "Si", "Si", "Si", "Si", "Si", "Si", "Si", "Si", "Si", "Si", "Si", "Si", "Si", "Sc", "Sc", "Sc", "Sc", "Sc", "Sc", "Sc", "Sc", "Sc", "Sc", "Sc", "Sc", "Sc", "Sc", "Si", "Si", "Si", "Si", "Si", "Si", "Si"], "cartesian_positions_angstrom": [[4.6, 3.499, -17.422], [8.196, 5.18, -17.446], [2.22, 10.256, -17.427], [7.009, 8.59, -17.371], [5.792, 0.15, -17.381], [0.962, 1.826, -17.342], [3.419, 6.872, -17.323], [3.386, 0.976, -16.922], [8.17, 11.094, -16.86], [4.622, 9.408, -16.861], [5.833, 6.072, -16.797], [1.042, 7.756, -16.807], [2.214, 4.317, -16.659], [6.921, 2.672, -16.648], [8.066, 5.724, -14.704], [2.267, 10.288, -14.612], [3.426, 6.863, -14.489], [5.697, 11.844, -14.445], [3.311, 0.939, -14.462], [0.924, 1.73, -14.346], [7.151, 8.734, -14.343], [4.64, 9.275, -14.298], [8.18, 11.122, -14.291], [1.221, 7.954, -14.19], [1.799, 4.319, -14.09], [5.306, 4.588, -14.26], [6.773, 2.514, -13.886], [3.672, 2.87, -12.412], [0.103, 3.909, -12.115], [3.032, 11.695, -11.954], [4.661, 9.264, -11.744], [8.354, 10.796, -11.724], [7.02, 8.371, -11.692], [0.938, 6.94, -11.584], [6.028, 0.933, -11.521], [1.054, 1.559, -11.503], [4.02, 6.175, -11.461], [8.125, 4.575, -9.554], [4.008, 4.454, -9.49], [6.127, 2.909, -9.491], [2.222, 8.703, -9.503], [4.334, 10.323, -9.405], [1.812, 3.014, -9.37], [0.276, 10.411, -9.202], [6.555, 8.994, -9.163], [8.348, 5.89, -7.334], [4.125, 5.862, -7.333], [2.127, 1.524, -7.326], [6.258, 1.522, -7.314], [4.21, 11.812, -7.314], [2.086, 7.369, -7.299], [6.245, 7.321, -7.286], [0.03, 0.098, -7.224], [2.087, 2.952, -5.218], [2.087, 8.855, -5.218], [6.262, 2.952, -5.218], [6.262, 8.855, -5.218], [0.0, 10.331, -5.218], [0.0, 4.428, -5.218], [4.174, 10.331, -5.218], [4.174, 4.428, -5.218], [4.174, 5.904, -3.131], [4.174, 0.0, -3.131], [0.0, 5.904, -3.131], [0.0, 0.0, -3.131], [2.087, 1.476, -3.131], [2.087, 7.38, -3.131], [6.262, 1.476, -3.131], [6.262, 7.38, -3.131], [6.262, 8.855, -1.044], [6.262, 2.952, -1.044], [2.087, 8.855, -1.044], [2.087, 2.952, -1.044], [4.174, 4.428, -1.044], [4.174, 10.331, -1.044], [0.0, 4.428, -1.044], [0.0, 10.331, -1.044], [0.0, 0.0, 1.044], [0.0, 5.904, 1.044], [4.174, 0.0, 1.044], [4.174, 5.904, 1.044], [6.262, 7.38, 1.044], [6.262, 1.476, 1.044], [2.087, 7.38, 1.044], [2.087, 1.476, 1.044], [2.087, 2.952, 3.131], [2.087, 8.855, 3.131], [6.262, 2.952, 3.131], [6.262, 8.855, 3.131], [0.0, 10.331, 3.131], [0.0, 4.428, 3.131], [4.174, 10.331, 3.131], [4.174, 4.428, 3.131], [4.174, 5.904, 5.218], [4.174, 0.0, 5.218], [0.0, 5.904, 5.218], [0.0, 0.0, 5.218], [2.087, 1.476, 5.218], [2.087, 7.38, 5.218], [6.262, 1.476, 5.218], [6.262, 7.38, 5.218], [2.08, 8.936, 7.247], [8.315, 10.347, 7.257], [8.33, 4.427, 7.272], [6.264, 2.968, 7.264], [2.049, 2.949, 7.301], [4.211, 10.323, 7.313], [6.283, 8.786, 7.394], [4.164, 4.457, 7.463], [1.925, 7.456, 9.249], [8.274, 11.775, 9.334], [4.17, 6.309, 9.395], [6.202, 1.516, 9.396], [8.334, 5.699, 9.524], [2.106, 1.447, 9.484], [4.263, 11.533, 9.584], [6.393, 7.507, 9.619], [4.085, 2.989, 10.167], [0.893, 3.669, 11.411], [2.169, 8.695, 11.493], [3.435, 5.054, 11.465], [0.233, 10.471, 11.484], [4.676, 9.894, 12.015], [6.687, 2.002, 12.073], [2.268, 0.326, 12.08], [7.27, 8.255, 12.134], [4.032, 2.131, 12.54], [7.41, 5.65, 12.891], [1.662, 6.258, 13.107], [5.125, 4.451, 13.35], [7.367, 11.528, 13.636], [3.183, 10.951, 14.424], [0.19, 3.779, 14.635], [4.47, 7.186, 14.699], [7.953, 8.977, 14.627], [2.176, 8.554, 14.953], [4.109, 1.618, 14.98], [5.438, 9.683, 15.01], [6.29, 2.844, 15.095], [1.183, 0.85, 15.197], [6.92, 6.724, 15.153], [2.947, 4.825, 15.394], [6.85, 1.01, 16.996], [3.222, 11.018, 17.162], [5.627, 4.232, 17.22], [8.015, 9.3, 17.211], [4.427, 7.558, 17.308], [0.904, 5.944, 17.34], [2.078, 2.648, 17.356], [5.618, 10.145, 17.771], [2.062, 8.492, 17.791], [4.438, 1.711, 17.85], [8.048, 3.469, 17.824], [0.837, 0.042, 17.883], [6.84, 6.768, 17.904], [3.279, 5.113, 18.065], [5.038, 0.02, 19.38], [1.458, 10.148, 19.424], [6.22, 8.497, 19.427], [3.873, 3.366, 19.501], [0.28, 1.758, 19.405], [2.647, 6.84, 19.5], [7.437, 5.097, 19.479], [2.648, 0.871, 20.043], [7.423, 11.021, 20.018], [3.848, 9.337, 20.061], [1.476, 4.254, 20.1], [6.255, 2.546, 20.026], [0.251, 7.642, 20.078], [5.054, 5.944, 20.109], [5.037, 0.039, 22.181], [1.473, 10.152, 22.203], [6.24, 8.476, 22.231], [3.851, 3.417, 22.242], [0.258, 1.738, 22.214], [2.663, 6.796, 22.264], [7.42, 5.099, 22.246], [2.635, 0.891, 22.824], [7.434, 11.014, 22.817], [3.855, 9.299, 22.841], [1.458, 4.227, 22.862], [6.241, 2.576, 22.82], [0.276, 7.647, 22.855], [5.046, 5.96, 22.894]]}}, {"contact_face": "(021)", "contact_strains_percent": [4.6, -4.1], "area_angstrom2": 98.6, "formula": "In54P58Sc42Si32", "electron_barrier_eV": 0.29, "hole_barrier_eV": 1.05, "interface_energy_J_per_m2": 0.24, "rough_electron_barriers_at_the_semiconductors_upper_and_lower_faces_from_the_field_in_its_middle_eV": [0.41, 0.17], "k_mesh": [4, 2, 1], "largest_force_eV_per_angstrom": 0.091, "relaxation_settled": true, "thickest_mixed_layer_angstrom": 2.6, "contact_atoms": 74, "contact_atoms_over_3.6_angstrom_from_the_semiconductors": 43, "structure_from_the_learned_potential": {"lattice_angstrom": [[8.349, 0.0, 0.0], [0.0, 11.807, 0.0], [2.252, -1.77, 42.962]], "species": ["Sc", "Sc", "Sc", "Sc", "Sc", "Sc", "Sc", "Sc", "Si", "Si", "Si", "Si", "Si", "Si", "Si", "Si", "Sc", "Sc", "Sc", "Sc", "Sc", "Sc", "Sc", "Sc", "In", "In", "In", "In", "P", "P", "P", "P", "In", "Sc", "Sc", "P", "P", "In", "In", "P", "In", "P", "P", "In", "P", "In", "P", "P", "In", "In", "P", "In", "In", "In", "P", "P", "In", "P", "In", "In", "In", "In", "P", "P", "P", "P", "In", "In", "In", "In", "P", "P", "P", "P", "In", "In", "In", "In", "P", "P", "P", "P", "In", "In", "In", "In", "P", "P", "P", "P", "In", "In", "In", "In", "P", "P", "P", "P", "In", "In", "In", "In", "P", "P", "P", "P", "P", "In", "In", "P", "In", "In", "P", "P", "In", "P", "In", "P", "P", "In", "In", "P", "In", "P", "In", "In", "P", "P", "P", "In", "In", "P", "In", "P", "Sc", "P", "Sc", "P", "P", "Sc", "Sc", "Sc", "Sc", "Sc", "Sc", "P", "Si", "Si", "Si", "Si", "Si", "Si", "Si", "Si", "Sc", "Sc", "Sc", "Sc", "Sc", "Sc", "Sc", "Sc", "Si", "Si", "Si", "Si", "Si", "Si", "Si", "Si", "Sc", "Sc", "Sc", "Sc", "Sc", "Sc", "Sc", "Sc", "Si", "Si", "Si", "Si", "Si", "Si", "Si", "Si"], "cartesian_positions_angstrom": [[5.983, 1.982, -18.551], [3.895, 7.889, -18.545], [8.068, 7.889, -18.541], [1.795, 1.986, -18.543], [1.797, 10.574, -18.468], [5.977, 10.582, -18.465], [3.886, 4.686, -18.465], [8.068, 4.673, -18.462], [5.99, 6.138, -17.31], [3.849, 0.229, -17.303], [8.091, 0.218, -17.281], [1.791, 6.112, -17.267], [1.797, 8.463, -16.752], [3.868, 2.58, -16.756], [6.0, 8.465, -16.741], [8.088, 2.57, -16.718], [5.966, 0.677, -15.696], [3.9, 6.64, -15.637], [8.059, 6.675, -15.574], [5.978, 4.042, -15.54], [3.9, 9.908, -15.509], [1.788, 0.802, -15.495], [8.08, 9.938, -15.352], [1.782, 4.041, -15.331], [4.084, 2.141, -13.999], [1.888, 8.064, -13.897], [7.744, 2.103, -13.907], [5.89, 8.124, -13.849], [5.934, 10.717, -13.815], [3.975, 4.817, -13.783], [1.861, 10.671, -13.763], [7.939, 4.791, -13.757], [1.739, 2.252, -12.28], [3.991, 11.192, -12.218], [5.88, 3.948, -12.127], [4.587, 1.742, -11.466], [6.064, 7.254, -11.426], [0.53, 11.584, -11.411], [3.827, 6.003, -11.384], [1.848, 7.458, -11.383], [8.247, 5.914, -11.376], [6.769, 1.615, -11.33], [4.084, 10.36, -9.622], [2.176, 2.93, -9.531], [4.297, 4.387, -9.417], [6.108, 8.838, -9.405], [8.27, 10.209, -9.354], [0.114, 4.494, -9.273], [2.066, 8.856, -9.258], [6.488, 2.936, -9.113], [2.081, 1.484, -7.395], [4.11, 11.728, -7.403], [0.012, 11.78, -7.317], [4.232, 5.881, -7.308], [6.264, 7.408, -7.304], [2.145, 7.344, -7.25], [0.015, 5.978, -7.227], [6.228, 1.37, -7.216], [2.087, 2.952, -5.218], [2.087, 8.855, -5.218], [6.262, 2.952, -5.218], [6.262, 8.855, -5.218], [0.0, 10.331, -5.218], [0.0, 4.428, -5.218], [4.174, 10.331, -5.218], [4.174, 4.428, -5.218], [4.174, 5.904, -3.131], [4.174, 0.0, -3.131], [0.0, 5.904, -3.131], [0.0, 0.0, -3.131], [2.087, 1.476, -3.131], [2.087, 7.38, -3.131], [6.262, 1.476, -3.131], [6.262, 7.38, -3.131], [6.262, 8.855, -1.044], [6.262, 2.952, -1.044], [2.087, 8.855, -1.044], [2.087, 2.952, -1.044], [4.174, 4.428, -1.044], [4.174, 10.331, -1.044], [0.0, 4.428, -1.044], [0.0, 10.331, -1.044], [0.0, 0.0, 1.044], [0.0, 5.904, 1.044], [4.174, 0.0, 1.044], [4.174, 5.904, 1.044], [6.262, 7.38, 1.044], [6.262, 1.476, 1.044], [2.087, 7.38, 1.044], [2.087, 1.476, 1.044], [2.087, 2.952, 3.131], [2.087, 8.855, 3.131], [6.262, 2.952, 3.131], [6.262, 8.855, 3.131], [0.0, 10.331, 3.131], [0.0, 4.428, 3.131], [4.174, 10.331, 3.131], [4.174, 4.428, 3.131], [4.174, 5.904, 5.218], [4.174, 0.0, 5.218], [0.0, 5.904, 5.218], [0.0, 0.0, 5.218], [2.087, 1.476, 5.218], [2.087, 7.38, 5.218], [6.262, 1.476, 5.218], [6.262, 7.38, 5.218], [4.187, 10.283, 7.258], [2.074, 2.977, 7.293], [6.249, 2.979, 7.3], [8.34, 10.316, 7.298], [2.079, 8.84, 7.302], [6.273, 8.813, 7.33], [8.339, 4.453, 7.33], [4.162, 4.455, 7.333], [4.186, 11.776, 9.297], [2.082, 1.419, 9.328], [8.29, 0.021, 9.347], [6.228, 1.503, 9.395], [2.083, 7.4, 9.402], [4.169, 5.904, 9.456], [0.012, 5.887, 9.461], [6.267, 7.383, 9.461], [2.035, 8.997, 11.405], [4.168, 10.424, 11.449], [2.219, 2.83, 11.46], [6.287, 3.014, 11.468], [8.232, 10.398, 11.467], [0.11, 4.342, 11.536], [4.189, 4.455, 11.585], [6.198, 8.805, 11.617], [3.713, 0.593, 13.104], [1.912, 7.444, 13.401], [0.16, 0.138, 13.478], [6.223, 7.093, 13.524], [0.111, 5.748, 13.704], [6.23, 1.695, 13.768], [3.866, 5.884, 13.781], [1.952, 3.954, 14.582], [4.041, 10.114, 14.755], [8.178, 2.632, 15.542], [4.131, 2.754, 15.581], [5.987, 11.747, 15.632], [5.896, 8.477, 15.652], [2.093, 0.007, 15.685], [2.188, 8.527, 15.702], [4.019, 6.522, 16.396], [8.215, 10.025, 16.539], [6.23, 4.099, 16.686], [1.917, 4.052, 16.837], [4.049, 10.143, 17.018], [8.218, 0.494, 17.307], [6.314, 6.374, 17.347], [1.807, 6.378, 17.356], [4.066, 0.673, 17.406], [4.093, 4.727, 18.472], [8.224, 7.971, 18.477], [6.172, 2.05, 18.508], [1.94, 2.008, 18.527], [8.198, 4.692, 18.554], [4.056, 7.942, 18.589], [1.893, 10.638, 18.635], [6.199, 10.645, 18.64], [8.219, 0.308, 19.758], [4.056, 0.306, 19.78], [1.969, 6.183, 19.726], [6.135, 6.202, 19.73], [8.227, 2.618, 20.322], [4.059, 2.633, 20.302], [1.951, 8.5, 20.315], [6.157, 8.509, 20.317], [8.23, 9.979, 21.464], [4.052, 9.967, 21.45], [1.97, 4.075, 21.464], [6.141, 4.083, 21.47], [8.228, 6.766, 21.548], [4.052, 6.76, 21.563], [1.965, 0.87, 21.557], [6.14, 0.875, 21.561], [8.229, 2.332, 22.705], [4.052, 2.34, 22.692], [1.964, 8.228, 22.701], [6.141, 8.232, 22.702], [8.237, 4.649, 23.251], [4.052, 4.643, 23.274], [1.975, 10.542, 23.262], [6.133, 10.548, 23.257]]}, "structure_relaxed_in_r2scan": {"lattice_angstrom": [[8.349, 0.0, 0.0], [0.0, 11.807, 0.0], [2.25, -1.728, 42.988]], "species": ["Sc", "Sc", "Sc", "Sc", "Sc", "Sc", "Sc", "Sc", "Si", "Si", "Si", "Si", "Si", "Si", "Si", "Si", "Sc", "Sc", "Sc", "Sc", "Sc", "Sc", "Sc", "Sc", "In", "In", "In", "In", "P", "P", "P", "P", "In", "Sc", "Sc", "P", "P", "In", "In", "P", "In", "P", "P", "In", "P", "In", "P", "P", "In", "In", "P", "In", "In", "In", "P", "P", "In", "P", "In", "In", "In", "In", "P", "P", "P", "P", "In", "In", "In", "In", "P", "P", "P", "P", "In", "In", "In", "In", "P", "P", "P", "P", "In", "In", "In", "In", "P", "P", "P", "P", "In", "In", "In", "In", "P", "P", "P", "P", "In", "In", "In", "In", "P", "P", "P", "P", "P", "In", "In", "P", "In", "In", "P", "P", "In", "P", "In", "P", "P", "In", "In", "P", "In", "P", "In", "In", "P", "P", "P", "In", "In", "P", "In", "P", "Sc", "P", "Sc", "P", "P", "Sc", "Sc", "Sc", "Sc", "Sc", "Sc", "P", "Si", "Si", "Si", "Si", "Si", "Si", "Si", "Si", "Sc", "Sc", "Sc", "Sc", "Sc", "Sc", "Sc", "Sc", "Si", "Si", "Si", "Si", "Si", "Si", "Si", "Si", "Sc", "Sc", "Sc", "Sc", "Sc", "Sc", "Sc", "Sc", "Si", "Si", "Si", "Si", "Si", "Si", "Si", "Si"], "cartesian_positions_angstrom": [[5.978, 1.959, -18.532], [3.89, 7.845, -18.555], [8.07, 7.85, -18.543], [1.801, 1.957, -18.53], [1.803, 10.562, -18.479], [5.981, 10.566, -18.479], [3.896, 4.67, -18.481], [8.065, 4.66, -18.484], [5.988, 6.116, -17.31], [3.856, 0.216, -17.297], [8.089, 0.197, -17.275], [1.8, 6.077, -17.272], [1.806, 8.435, -16.774], [3.874, 2.576, -16.755], [5.988, 8.443, -16.764], [8.083, 2.565, -16.733], [5.966, 0.707, -15.678], [3.907, 6.656, -15.655], [8.059, 6.663, -15.626], [5.988, 4.033, -15.536], [3.887, 9.886, -15.493], [1.798, 0.815, -15.506], [8.088, 9.948, -15.377], [1.78, 4.043, -15.321], [4.053, 2.13, -14.012], [1.797, 8.05, -13.906], [7.81, 2.077, -13.925], [6.002, 8.125, -13.843], [5.92, 10.71, -13.818], [3.972, 4.819, -13.798], [1.848, 10.642, -13.826], [7.957, 4.794, -13.759], [1.772, 2.336, -12.231], [3.912, 11.201, -12.273], [5.902, 3.885, -12.225], [4.628, 1.719, -11.476], [6.075, 7.236, -11.432], [0.633, 11.651, -11.364], [3.849, 5.975, -11.394], [1.872, 7.444, -11.401], [8.258, 5.904, -11.375], [6.805, 1.611, -11.32], [4.066, 10.377, -9.645], [2.156, 2.99, -9.498], [4.294, 4.398, -9.393], [6.095, 8.845, -9.432], [8.265, 10.214, -9.369], [0.086, 4.514, -9.247], [2.061, 8.852, -9.272], [6.456, 2.963, -9.134], [2.074, 1.486, -7.388], [4.105, 11.726, -7.423], [0.007, 11.777, -7.332], [4.225, 5.89, -7.305], [6.246, 7.424, -7.301], [2.139, 7.353, -7.246], [-0.001, 6.002, -7.222], [6.223, 1.377, -7.225], [2.087, 2.952, -5.218], [2.087, 8.855, -5.218], [6.262, 2.952, -5.218], [6.262, 8.855, -5.218], [0.0, 10.331, -5.218], [0.0, 4.428, -5.218], [4.174, 10.331, -5.218], [4.174, 4.428, -5.218], [4.174, 5.904, -3.131], [4.174, 0.0, -3.131], [0.0, 5.904, -3.131], [0.0, 0.0, -3.131], [2.087, 1.476, -3.131], [2.087, 7.38, -3.131], [6.262, 1.476, -3.131], [6.262, 7.38, -3.131], [6.262, 8.855, -1.044], [6.262, 2.952, -1.044], [2.087, 8.855, -1.044], [2.087, 2.952, -1.044], [4.174, 4.428, -1.044], [4.174, 10.331, -1.044], [0.0, 4.428, -1.044], [0.0, 10.331, -1.044], [0.0, 0.0, 1.044], [0.0, 5.904, 1.044], [4.174, 0.0, 1.044], [4.174, 5.904, 1.044], [6.262, 7.38, 1.044], [6.262, 1.476, 1.044], [2.087, 7.38, 1.044], [2.087, 1.476, 1.044], [2.087, 2.952, 3.131], [2.087, 8.855, 3.131], [6.262, 2.952, 3.131], [6.262, 8.855, 3.131], [0.0, 10.331, 3.131], [0.0, 4.428, 3.131], [4.174, 10.331, 3.131], [4.174, 4.428, 3.131], [4.174, 5.904, 5.218], [4.174, 0.0, 5.218], [0.0, 5.904, 5.218], [0.0, 0.0, 5.218], [2.087, 1.476, 5.218], [2.087, 7.38, 5.218], [6.262, 1.476, 5.218], [6.262, 7.38, 5.218], [4.189, 10.285, 7.254], [2.074, 2.976, 7.298], [6.254, 2.976, 7.308], [8.344, 10.324, 7.299], [2.08, 8.841, 7.308], [6.281, 8.817, 7.332], [8.341, 4.453, 7.334], [4.164, 4.451, 7.328], [4.185, 11.769, 9.305], [2.08, 1.419, 9.333], [8.29, 0.016, 9.369], [6.227, 1.506, 9.404], [2.084, 7.39, 9.398], [4.185, 5.916, 9.448], [0.016, 5.874, 9.489], [6.279, 7.384, 9.449], [2.032, 8.986, 11.407], [4.159, 10.41, 11.445], [2.254, 2.891, 11.418], [6.305, 3.011, 11.495], [8.232, 10.375, 11.472], [0.116, 4.36, 11.592], [4.22, 4.481, 11.583], [6.191, 8.8, 11.614], [3.716, 0.587, 13.093], [1.864, 7.422, 13.389], [0.159, 0.029, 13.545], [6.206, 7.088, 13.513], [0.069, 5.748, 13.834], [6.258, 1.661, 13.762], [3.86, 5.917, 13.782], [1.968, 3.914, 14.582], [4.028, 10.105, 14.732], [8.184, 2.613, 15.546], [4.141, 2.734, 15.559], [5.969, 11.75, 15.663], [5.86, 8.483, 15.654], [2.108, 0.01, 15.695], [2.191, 8.526, 15.689], [3.973, 6.575, 16.377], [8.198, 10.036, 16.513], [6.231, 4.106, 16.631], [1.938, 4.008, 16.839], [4.033, 10.15, 17.003], [8.213, 0.495, 17.321], [6.303, 6.386, 17.343], [1.805, 6.384, 17.331], [4.064, 0.694, 17.404], [4.094, 4.748, 18.436], [8.222, 7.956, 18.49], [6.174, 2.032, 18.518], [1.941, 1.991, 18.542], [8.213, 4.698, 18.509], [4.062, 7.942, 18.613], [1.895, 10.643, 18.635], [6.195, 10.649, 18.633], [8.221, 0.294, 19.766], [4.059, 0.293, 19.781], [1.986, 6.178, 19.732], [6.127, 6.187, 19.737], [8.228, 2.621, 20.3], [4.061, 2.629, 20.294], [1.948, 8.497, 20.316], [6.162, 8.503, 20.321], [8.231, 9.966, 21.486], [4.051, 9.962, 21.475], [1.971, 4.062, 21.472], [6.141, 4.072, 21.475], [8.231, 6.785, 21.54], [4.056, 6.775, 21.555], [1.969, 0.886, 21.537], [6.142, 0.887, 21.538], [8.228, 2.339, 22.708], [4.056, 2.348, 22.704], [1.964, 8.245, 22.72], [6.144, 8.243, 22.725], [8.234, 4.654, 23.25], [4.052, 4.646, 23.272], [1.978, 10.565, 23.271], [6.131, 10.568, 23.267]]}}], "notes_on_the_results": {"notes": ["in cells 1 and 3 the two interfaces together are rich in the semiconductor's anions, as the search could choose among a face's endings and add atoms; a real contact with fewer to draw on could have another barrier", "at electron barriers under 0.09 eV the Fermi level is inside r²SCAN's own conduction band, whose electrons may hold the barrier up", "in all of its cells the two crystals have mixed, so the interface isn't abrupt: the barrier there is that of the mixed layer found, and not of the contact's own crystal and face, and the interface energy includes the heat of that reaction, as far as this thin cell and short search let it go", "the search could add or remove atoms at the chemical potentials given, as if from a reservoir, and the interface energy includes what that gained; had the two crystals been their only source, with pure elements left over, the same cells would give 1.00 J/m², or less if those elements reacted in turn"]}, "run_times": ["structure search with the learned potential PET-MAD, 4 runs (122 to 186 atoms): 671 to 1,161 s each on 16 vCPUs (AMD EPYC).", "r²SCAN relaxation in our DFT code, 3 runs (140 to 186 atoms): 96 to 262 s each on 16 vCPUs (AMD EPYC).", "r²SCAN single point in our DFT code (140 atoms): 796 s on 16 vCPUs (AMD EPYC).", "r²SCAN single point in our DFT code (184 atoms): 157 s on 16 vCPUs (AMD EPYC).", "r²SCAN single point in our DFT code (186 atoms): 110 s on 60 vCPUs (AMD EPYC)."]}